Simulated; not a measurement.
{"formula": "MgAlB4", "space_group": "Pbam", "property": "orbital make-up of the electronic states", "method": {"name": "r²SCAN, with Löwdin's projections of the states", "program": "our DFT code", "known_error": "In our tests on 61 crystals, our DFT code and VASP agreed within 0.05 eV on a centre and 1 point on a share nine times in ten, but another choice of orbitals often changes a share by 10 to 60% of itself, and typically moves a centre by 0.1 eV, or by 0.3 for an early metal's d and 0.7 for a metal's p."}, "notes": ["Our DFT code projects the states on free atoms' orbitals, made orthogonal by Löwdin's method, and our own script averages over energy, so counts and shares are approximate.", "A shell's centre is the mean energy of the middle 80% of its filled states, over all its element's atoms, and its marks are the means around their 10% and 90% points. Its count includes its share of the bonds, so a formally empty shell has one too.", "Energies are from the Fermi level, and states are counted down to −17 eV. A shell may have gaps between its marks, so its centre is a mean and needn't be a level. Weight in a distant band can pull a mark far out, and the centre too.", "Densities of states are of both spins, and are converged to about 5%, except beside narrow peaks and in dips. Those at the Fermi level are averaged over about 0.1 eV, so beside a steep edge they take in its tail.", "The rest of the states lies in shells that aren't named, such as most elements' outer s, or in no orbital, as between the atoms. Most metals' empty p shells aren't projected on, so their neighbours' counts and shares take in part of that weight."], "caution": "The crystal's structure or ground state is in some doubt; see the notes after the results.", "structure": {"cell": {"a": 5.884, "b": 11.311, "c": 3.353}, "sites": [["Mg", "4g", 0.128, 0.1507, 0], ["Al", "4g", 0.1414, 0.4092, 0], ["B", "4h", 0.0179, 0.6961, 0.5], ["B", "4h", 0.1156, 0.5501, 0.5], ["B", "4h", 0.1321, 0.9708, 0.5], ["B", "4h", 0.2018, 0.8137, 0.5]], "relaxed_in": "r²SCAN", "starting_structure": "a calculated one from the Open Quantum Materials Database"}, "values": {"filled_shells": {"Al 3p": {"electrons_per_atom": 1.7, "centre_eV": -7.31, "lower_mark_eV": -13.1, "upper_mark_eV": -2.1}, "B 2p": {"electrons_per_atom": 2.8, "centre_eV": -4.71, "lower_mark_eV": -10.0, "upper_mark_eV": -1.4}}, "states_at_the_fermi_level_per_eV_per_atom": 0.081, "mean_states_per_eV_per_atom_in_ranges_from_the_fermi_level": {"−1.5 to 0 eV": 0.15, "−0.3 to 0 eV": 0.09, "0 to 0.3 eV": 0.078, "0 to 1.5 eV": 0.11}, "shares_at_the_fermi_level_percent": {"B 2p": 80, "Al 3p": 9, "the rest": 11}, "states_at_the_fermi_level_per_eV_per_atom_of_its_element": {"Al 3p": 0.046, "B 2p": 0.097}}, "ground_state": {"method": "r²SCAN", "program": "our DFT code", "energy_above_hull_meV_per_atom": 44, "magnetic_order": "none"}, "notes_on_the_results": {"notes": ["Within 1.5 eV of the Fermi level the density of states, per eV and atom and averaged over about 0.1 eV, is highest (0.28) at the lower end of that range. Within 1.5 eV of the Fermi level it is lowest (0.074) at +0.35 eV.", "The remaining notes are on the crystal's structure and ground state.", "The crystal lies 44 meV per atom above another structure of this formula, one from the Materials Project in space group P6/mmm."]}, "run_times": {"this_property": ["Our DFT code, r²SCAN single point with density of states (24 atoms, 264 k-points, 1,320-point k-mesh for the density of states): 56 s on 16 vCPUs (Intel Xeon)."]}}